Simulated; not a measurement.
{"series": "A free film of a compound in the phase polar orthorhombic (Pca2₁) with (100) faces, 6 layers of cations thick, at its crystal's own lattice, with 1 × (O replaced by 2 F) on each face of the cell", "what_changes": "the compound", "about": "These values are gathered from the members' own records, and the series may have further members that aren't given here. A pair of members is compared in the methods that have both. The methods disagree on it if two put it in opposite orders, each by more than any stated margin, and it's otherwise too close to tell if one is within that margin. Signs are counted likewise. A percentage is null where the mean size is within the margin. Agreement between methods doesn't show that they're right.", "quantities": [{"quantity": "the mean surface energy of its two faces, against free HF and H2O at 0 K, in J/m²", "methods_and_checks": ["Single points, in VASP unless another code is named, on r²SCAN+rVV10 structures that the learned potential PET-MAD searched, at 0 K with static nuclei. One-shot HSE06 is HSE06's energy and levels on r²SCAN+rVV10's orbitals, without self-consistency. It hasn't been checked against measurements. A search with twice the effort, from another seed, found a lower form, by over 0.02 J/m², in 3 of 34 films with an ending or moved ions that keep their phase. The largest gain was 0.09 J/m², or 8% of their mean surface energy. The records give the forms so found, but a film with no such start may have missed as much."], "members": [{"member": "HfO2", "note": "The bare film that its change counts from is only metastable, 0.06 J/m² over one that has left the phase, in r²SCAN+rVV10.", "r²SCAN+rVV10": 0.206, "r²SCAN": -0.007, "PBEsol": 0.069, "LDA": 0.101, "one-shot HSE06": -0.007, "HSE06": -0.011}, {"member": "ZrO2", "note": "The bare film that its change counts from is only metastable, 0.03 J/m² over one that has left the phase, in r²SCAN+rVV10.", "r²SCAN+rVV10": 0.07, "r²SCAN": -0.126, "PBEsol": -0.047, "LDA": -0.008, "one-shot HSE06": -0.122, "HSE06": -0.125}, {"member": "Hf0.5Zr0.5O2", "note": "The bare film that its change counts from is only metastable, 0.04 J/m² over one that has left the phase, in r²SCAN+rVV10.", "r²SCAN+rVV10": 0.132, "r²SCAN": -0.072, "PBEsol": 0.007, "LDA": 0.043, "one-shot HSE06": -0.07, "HSE06": -0.073}], "agreement": {"margin": 0.02, "all methods": {"on_each_member's_sign": {"agree": 0, "disagree": 2, "too_close_to_tell": 1}, "on_each_pair's_order": {"agree": 3, "disagree": 0}}, "r²SCAN against r²SCAN+rVV10": {"on_each_member's_sign": {"agree": 0, "disagree": 2, "too_close_to_tell": 1}, "on_each_pair's_order": {"agree": 3, "disagree": 0}, "mean_difference": -0.204, "mean_absolute_difference_as_percent_of_the_mean_size": 150.2, "mean_absolute_difference_in_changes_between_members_as_percent_of_their_mean_size": 12.5}, "PBEsol against r²SCAN+rVV10": {"on_each_member's_sign": {"agree": 1, "disagree": 1, "too_close_to_tell": 1}, "on_each_pair's_order": {"agree": 3, "disagree": 0}, "mean_difference": -0.126, "mean_absolute_difference_as_percent_of_the_mean_size": 92.9, "mean_absolute_difference_in_changes_between_members_as_percent_of_their_mean_size": 14.7}, "LDA against r²SCAN+rVV10": {"on_each_member's_sign": {"agree": 2, "disagree": 0, "too_close_to_tell": 1}, "on_each_pair's_order": {"agree": 3, "disagree": 0}, "mean_difference": -0.0907, "mean_absolute_difference_as_percent_of_the_mean_size": 66.7, "mean_absolute_difference_in_changes_between_members_as_percent_of_their_mean_size": 19.9}, "one-shot HSE06 against r²SCAN+rVV10": {"on_each_member's_sign": {"agree": 0, "disagree": 2, "too_close_to_tell": 1}, "on_each_pair's_order": {"agree": 3, "disagree": 0}, "mean_difference": -0.202, "mean_absolute_difference_as_percent_of_the_mean_size": 148.8, "mean_absolute_difference_in_changes_between_members_as_percent_of_their_mean_size": 15.4}, "HSE06 against r²SCAN+rVV10": {"on_each_member's_sign": {"agree": 0, "disagree": 2, "too_close_to_tell": 1}, "on_each_pair's_order": {"agree": 3, "disagree": 0}, "mean_difference": -0.206, "mean_absolute_difference_as_percent_of_the_mean_size": 151.2, "mean_absolute_difference_in_changes_between_members_as_percent_of_their_mean_size": 16.2}}}, {"quantity": "the film's energy over the compound's usual crystal, against free HF and H2O at 0 K, in meV per cation", "methods_and_checks": ["Single points, in VASP unless another code is named, on r²SCAN+rVV10 structures that the learned potential PET-MAD searched, at 0 K with static nuclei. One-shot HSE06 is HSE06's energy and levels on r²SCAN+rVV10's orbitals, without self-consistency. It hasn't been checked against measurements. A search with twice the effort, from another seed, found a lower form, by over 0.02 J/m², in 3 of 34 films with an ending or moved ions that keep their phase. The largest gain was 0.09 J/m², or 8% of their mean surface energy. The records give the forms so found, but a film with no such start may have missed as much."], "members": [{"member": "HfO2", "note": "The bare film that its change counts from is only metastable, 0.06 J/m² over one that has left the phase, in r²SCAN+rVV10.", "r²SCAN+rVV10": 98.8, "r²SCAN": 59.7, "PBEsol": 78.3, "LDA": 75.2, "one-shot HSE06": 69.9, "HSE06": 69.7}, {"member": "ZrO2", "note": "The bare film that its change counts from is only metastable, 0.03 J/m² over one that has left the phase, in r²SCAN+rVV10.", "r²SCAN+rVV10": 53.4, "r²SCAN": 16.3, "PBEsol": 39.6, "LDA": 37.9, "one-shot HSE06": 29.6, "HSE06": 29.2}, {"member": "Hf0.5Zr0.5O2", "note": "The bare film that its change counts from is only metastable, 0.04 J/m² over one that has left the phase, in r²SCAN+rVV10.", "r²SCAN+rVV10": 73.8, "r²SCAN": 35.6, "PBEsol": 57.0, "LDA": 54.7, "one-shot HSE06": 47.6, "HSE06": 47.2}], "agreement": {"margin": 3.0, "all methods": {"on_each_member's_sign": {"agree": 3, "disagree": 0}, "on_each_pair's_order": {"agree": 3, "disagree": 0}}, "r²SCAN against r²SCAN+rVV10": {"on_each_member's_sign": {"agree": 3, "disagree": 0}, "on_each_pair's_order": {"agree": 3, "disagree": 0}, "mean_difference": -38.1, "mean_absolute_difference_as_percent_of_the_mean_size": 50.6, "mean_absolute_difference_in_changes_between_members_as_percent_of_their_mean_size": 4.4}, "PBEsol against r²SCAN+rVV10": {"on_each_member's_sign": {"agree": 3, "disagree": 0}, "on_each_pair's_order": {"agree": 3, "disagree": 0}, "mean_difference": -17.0, "mean_absolute_difference_as_percent_of_the_mean_size": 22.6, "mean_absolute_difference_in_changes_between_members_as_percent_of_their_mean_size": 14.8}, "LDA against r²SCAN+rVV10": {"on_each_member's_sign": {"agree": 3, "disagree": 0}, "on_each_pair's_order": {"agree": 3, "disagree": 0}, "mean_difference": -19.4, "mean_absolute_difference_as_percent_of_the_mean_size": 25.8, "mean_absolute_difference_in_changes_between_members_as_percent_of_their_mean_size": 17.8}, "one-shot HSE06 against r²SCAN+rVV10": {"on_each_member's_sign": {"agree": 3, "disagree": 0}, "on_each_pair's_order": {"agree": 3, "disagree": 0}, "mean_difference": -26.3, "mean_absolute_difference_as_percent_of_the_mean_size": 34.9, "mean_absolute_difference_in_changes_between_members_as_percent_of_their_mean_size": 11.2}, "HSE06 against r²SCAN+rVV10": {"on_each_member's_sign": {"agree": 3, "disagree": 0}, "on_each_pair's_order": {"agree": 3, "disagree": 0}, "mean_difference": -26.6, "mean_absolute_difference_as_percent_of_the_mean_size": 35.4, "mean_absolute_difference_in_changes_between_members_as_percent_of_their_mean_size": 10.8}}}, {"quantity": "the film's gap, in eV", "methods_and_checks": ["Single points, in VASP unless another code is named, on r²SCAN+rVV10 structures that the learned potential PET-MAD searched, at 0 K with static nuclei. One-shot HSE06 is HSE06's energy and levels on r²SCAN+rVV10's orbitals, without self-consistency. The crystals' ionisation energies in HSE06, one-shot or self-consistent, against 9 from photoemission on oxides and GaN: 7% off on average (our mark is 10%), and 3 are too large in size; the changes between them are 71% off (mark 50%), and 24 of 27 go the right way. This missed our marks. A search with twice the effort, from another seed, found a lower form, by over 0.02 J/m², in 3 of 34 films with an ending or moved ions that keep their phase. The largest gain was 0.09 J/m², or 8% of their mean surface energy. The records give the forms so found, but a film with no such start may have missed as much. One-shot gaps are wider than self-consistent ones by 10% in TiO2, 32% in CeO2, and within 5% of them in our other compounds that had both."], "members": [{"member": "HfO2", "note": "The bare film that its change counts from is only metastable, 0.06 J/m² over one that has left the phase, in r²SCAN+rVV10.", "r²SCAN+rVV10": 4.99, "one-shot HSE06": 6.29, "HSE06": 6.15}, {"member": "ZrO2", "note": "The bare film that its change counts from is only metastable, 0.03 J/m² over one that has left the phase, in r²SCAN+rVV10.", "r²SCAN+rVV10": 4.59, "one-shot HSE06": 5.82, "HSE06": 5.72}, {"member": "Hf0.5Zr0.5O2", "note": "The bare film that its change counts from is only metastable, 0.04 J/m² over one that has left the phase, in r²SCAN+rVV10.", "r²SCAN+rVV10": 4.52, "one-shot HSE06": 5.8, "HSE06": 5.67}], "agreement": {"margin": 0.05, "all methods": {"on_each_member's_sign": {"agree": 3, "disagree": 0}, "on_each_pair's_order": {"agree": 2, "disagree": 0, "too_close_to_tell": 1}}, "one-shot HSE06 against r²SCAN+rVV10": {"on_each_member's_sign": {"agree": 3, "disagree": 0}, "on_each_pair's_order": {"agree": 2, "disagree": 0, "too_close_to_tell": 1}, "mean_difference": 1.27, "mean_absolute_difference_as_percent_of_the_mean_size": 27.0, "mean_absolute_difference_in_changes_between_members_as_percent_of_their_mean_size": 14.9}, "HSE06 against r²SCAN+rVV10": {"on_each_member's_sign": {"agree": 3, "disagree": 0}, "on_each_pair's_order": {"agree": 2, "disagree": 0, "too_close_to_tell": 1}, "mean_difference": 1.15, "mean_absolute_difference_as_percent_of_the_mean_size": 24.4, "mean_absolute_difference_in_changes_between_members_as_percent_of_their_mean_size": 6.4}}}, {"quantity": "the crystal's ionisation energy through the film's faces, as their mean, in eV", "methods_and_checks": ["Single points, in VASP unless another code is named, on r²SCAN+rVV10 structures that the learned potential PET-MAD searched, at 0 K with static nuclei. One-shot HSE06 is HSE06's energy and levels on r²SCAN+rVV10's orbitals, without self-consistency. The crystals' ionisation energies in HSE06, one-shot or self-consistent, against 9 from photoemission on oxides and GaN: 7% off on average (our mark is 10%), and 3 are too large in size; the changes between them are 71% off (mark 50%), and 24 of 27 go the right way. This missed our marks. A search with twice the effort, from another seed, found a lower form, by over 0.02 J/m², in 3 of 34 films with an ending or moved ions that keep their phase. The largest gain was 0.09 J/m², or 8% of their mean surface energy. The records give the forms so found, but a film with no such start may have missed as much. One-shot gaps are wider than self-consistent ones by 10% in TiO2, 32% in CeO2, and within 5% of them in our other compounds that had both."], "members": [{"member": "HfO2", "note": "The bare film that its change counts from is only metastable, 0.06 J/m² over one that has left the phase, in r²SCAN+rVV10.", "r²SCAN+rVV10": 8.3, "one-shot HSE06": 9.05, "HSE06": 9.1}, {"member": "ZrO2", "note": "The bare film that its change counts from is only metastable, 0.03 J/m² over one that has left the phase, in r²SCAN+rVV10.", "r²SCAN+rVV10": 8.19, "one-shot HSE06": 8.93, "HSE06": 8.98}, {"member": "Hf0.5Zr0.5O2", "note": "The bare film that its change counts from is only metastable, 0.04 J/m² over one that has left the phase, in r²SCAN+rVV10.", "r²SCAN+rVV10": 8.22, "one-shot HSE06": 8.97, "HSE06": 9.01}], "agreement": {"margin": 0.05, "all methods": {"on_each_member's_sign": {"agree": 3, "disagree": 0}, "on_each_pair's_order": {"agree": 2, "disagree": 0, "too_close_to_tell": 1}}, "one-shot HSE06 against r²SCAN+rVV10": {"on_each_member's_sign": {"agree": 3, "disagree": 0}, "on_each_pair's_order": {"agree": 2, "disagree": 0, "too_close_to_tell": 1}, "mean_difference": 0.747, "mean_absolute_difference_as_percent_of_the_mean_size": 9.1, "mean_absolute_difference_in_changes_between_members_as_percent_of_their_mean_size": 9.1}, "HSE06 against r²SCAN+rVV10": {"on_each_member's_sign": {"agree": 3, "disagree": 0}, "on_each_pair's_order": {"agree": 2, "disagree": 0, "too_close_to_tell": 1}, "mean_difference": 0.793, "mean_absolute_difference_as_percent_of_the_mean_size": 9.6, "mean_absolute_difference_in_changes_between_members_as_percent_of_their_mean_size": 9.1}}}, {"quantity": "the energy of the change from the bare film, against free HF and H2O at 0 K, in eV for each (O replaced by 2 F)", "methods_and_checks": ["Single points, in VASP unless another code is named, on r²SCAN+rVV10 structures that the learned potential PET-MAD searched, at 0 K with static nuclei. One-shot HSE06 is HSE06's energy and levels on r²SCAN+rVV10's orbitals, without self-consistency. It hasn't been checked against measurements. A search with twice the effort, from another seed, found a lower form, by over 0.02 J/m², in 3 of 34 films with an ending or moved ions that keep their phase. The largest gain was 0.09 J/m², or 8% of their mean surface energy. The records give the forms so found, but a film with no such start may have missed as much."], "members": [{"member": "HfO2", "note": "The bare film that its change counts from is only metastable, 0.06 J/m² over one that has left the phase, in r²SCAN+rVV10.", "r²SCAN+rVV10": -2.808, "r²SCAN": -2.695, "PBEsol": -2.465, "LDA": -2.855, "one-shot HSE06": -2.426, "HSE06": -2.421}, {"member": "ZrO2", "note": "The bare film that its change counts from is only metastable, 0.03 J/m² over one that has left the phase, in r²SCAN+rVV10.", "r²SCAN+rVV10": -2.725, "r²SCAN": -2.619, "PBEsol": -2.416, "LDA": -2.804, "one-shot HSE06": -2.401, "HSE06": -2.407}, {"member": "Hf0.5Zr0.5O2", "note": "The bare film that its change counts from is only metastable, 0.04 J/m² over one that has left the phase, in r²SCAN+rVV10.", "r²SCAN+rVV10": -2.772, "r²SCAN": -2.664, "PBEsol": -2.447, "LDA": -2.832, "one-shot HSE06": -2.422, "HSE06": -2.422}], "agreement": {"margin": 0.03, "all methods": {"on_each_member's_sign": {"agree": 3, "disagree": 0}, "on_each_pair's_order": {"agree": 0, "disagree": 0, "too_close_to_tell": 3}}, "r²SCAN against r²SCAN+rVV10": {"on_each_member's_sign": {"agree": 3, "disagree": 0}, "on_each_pair's_order": {"agree": 3, "disagree": 0}, "mean_difference": 0.109, "mean_absolute_difference_as_percent_of_the_mean_size": 3.9, "mean_absolute_difference_in_changes_between_members_as_percent_of_their_mean_size": 8.4}, "PBEsol against r²SCAN+rVV10": {"on_each_member's_sign": {"agree": 3, "disagree": 0}, "on_each_pair's_order": {"agree": 2, "disagree": 0, "too_close_to_tell": 1}, "mean_difference": 0.326, "mean_absolute_difference_as_percent_of_the_mean_size": 11.8, "mean_absolute_difference_in_changes_between_members_as_percent_of_their_mean_size": 41.0}, "LDA against r²SCAN+rVV10": {"on_each_member's_sign": {"agree": 3, "disagree": 0}, "on_each_pair's_order": {"agree": 1, "disagree": 0, "too_close_to_tell": 2}, "mean_difference": -0.062, "mean_absolute_difference_as_percent_of_the_mean_size": 2.2, "mean_absolute_difference_in_changes_between_members_as_percent_of_their_mean_size": 38.6}, "one-shot HSE06 against r²SCAN+rVV10": {"on_each_member's_sign": {"agree": 3, "disagree": 0}, "on_each_pair's_order": {"agree": 0, "disagree": 0, "too_close_to_tell": 3}, "mean_difference": 0.352, "mean_absolute_difference_as_percent_of_the_mean_size": 12.7, "mean_absolute_difference_in_changes_between_members_as_percent_of_their_mean_size": 69.9}, "HSE06 against r²SCAN+rVV10": {"on_each_member's_sign": {"agree": 3, "disagree": 0}, "on_each_pair's_order": {"agree": 0, "disagree": 0, "too_close_to_tell": 3}, "mean_difference": 0.352, "mean_absolute_difference_as_percent_of_the_mean_size": 12.7, "mean_absolute_difference_in_changes_between_members_as_percent_of_their_mean_size": 83.1}}}, {"quantity": "the mean surface stress, in N/m", "methods_and_checks": ["Single points, in VASP unless another code is named, on r²SCAN+rVV10 structures that the learned potential PET-MAD searched, at 0 K with static nuclei. One-shot HSE06 is HSE06's energy and levels on r²SCAN+rVV10's orbitals, without self-consistency. It hasn't been checked against measurements. A search with twice the effort, from another seed, found a lower form, by over 0.02 J/m², in 3 of 34 films with an ending or moved ions that keep their phase. The largest gain was 0.09 J/m², or 8% of their mean surface energy. The records give the forms so found, but a film with no such start may have missed as much."], "members": [{"member": "HfO2", "note": "The bare film that its change counts from is only metastable, 0.06 J/m² over one that has left the phase, in r²SCAN+rVV10.", "r²SCAN+rVV10": -0.25}, {"member": "ZrO2", "note": "The bare film that its change counts from is only metastable, 0.03 J/m² over one that has left the phase, in r²SCAN+rVV10.", "r²SCAN+rVV10": -0.3}, {"member": "Hf0.5Zr0.5O2", "note": "The bare film that its change counts from is only metastable, 0.04 J/m² over one that has left the phase, in r²SCAN+rVV10.", "r²SCAN+rVV10": -0.3}]}, {"quantity": "the polar shift in the film's middle, as a percentage of the crystal's", "methods_and_checks": ["Single points, in VASP unless another code is named, on r²SCAN+rVV10 structures that the learned potential PET-MAD searched, at 0 K with static nuclei. One-shot HSE06 is HSE06's energy and levels on r²SCAN+rVV10's orbitals, without self-consistency. It hasn't been checked against measurements. A search with twice the effort, from another seed, found a lower form, by over 0.02 J/m², in 3 of 34 films with an ending or moved ions that keep their phase. The largest gain was 0.09 J/m², or 8% of their mean surface energy. The records give the forms so found, but a film with no such start may have missed as much."], "members": [{"member": "HfO2", "note": "The bare film that its change counts from is only metastable, 0.06 J/m² over one that has left the phase, in r²SCAN+rVV10.", "r²SCAN+rVV10": 97.0}, {"member": "ZrO2", "note": "The bare film that its change counts from is only metastable, 0.03 J/m² over one that has left the phase, in r²SCAN+rVV10.", "r²SCAN+rVV10": 97.0}, {"member": "Hf0.5Zr0.5O2", "note": "The bare film that its change counts from is only metastable, 0.04 J/m² over one that has left the phase, in r²SCAN+rVV10.", "r²SCAN+rVV10": 97.0}]}]}